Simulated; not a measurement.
{"formula": "V2MoFe", "space_group": "Fm-3m", "property": "surface energy and work function", "of": {"face": "(1 1 0)", "termination": "V2MoFe, with V2MoFe at 2.12 Å beneath it as cut"}, "method": {"name": "r²SCAN on a slab", "program": "dft", "known_error": "In our r²SCAN tests on four faces of Fe and Ni, work functions were 0.25 to 1.0 eV too low, and Fe's mean surface energy matched measurement; other magnets' are untested."}, "notes": ["The slab was started in the crystal's magnetic order, and no other was tried at the face.", "The surface stress is rough: in our test on one face of a metal, it went from 0.8 to 1.9 N/m with the mesh and the thickness.", "The moments are sizes, for each element's outermost atoms, however deep those lie. Each is within a sphere whose radius is about 0.4 of its atom's shortest bond, so a change in that bond at the face changes the value by that alone.", "The cut breaks 15.7 Mo–Fe (3.00 Å), 15.7 V–Fe (2.60 Å), 15.7 V–Mo (2.60 Å) and 15.7 V–V (3.00 Å) bonds per nm², for the two new faces together.", "The slab is bare and stoichiometric. A learned potential (PET-OMat) chose its cut and starting positions, from which r²SCAN relaxed it. A reconstruction may have been missed, and no other thickness was tried.", "The remaining notes are on the crystal's structure and ground state.", "r²SCAN puts the magnetic metals Cr, Fe and Co too low in energy beside many of their compounds, so one that has been made can seem unstable, most of all where that element is among its competing phases.", "r²SCAN can give a metal moments that are too large, or that the real one lacks, and can choose the wrong order."], "values": {"surface_energy_J_per_m2": 2.69, "work_function_eV": 4.57, "tensile_surface_stress_averaged_over_directions_N_per_m": 1.5, "outer_atoms_move_out_from_slab_middle_A": {"V": -0.03, "Mo": -0.01, "Fe": -0.12}, "moment_within_spheres_of_topmost_atoms_μB": {"V": 1.61, "Mo": 0.8, "Fe": 2.78}, "their_moment_within_spheres_in_the_crystal_μB": {"V": 1.04, "Mo": 0.51, "Fe": 2.47}}, "structure": {"cell": {"a": 5.996}, "sites": [["V", "8c", 0.25, 0.25, 0.25], ["Mo", "4a", 0, 0, 0], ["Fe", "4b", 0.5, 0.5, 0.5]], "relaxed_in": "r²SCAN", "starting_structure": "a calculated one from the Open Quantum Materials Database", "slab": {"atoms": 20, "thickness_A": 10.6, "surface_cell": {"a": 4.24, "b": 6.0, "gamma": 90.0}}}, "ground_state": {"method": "r²SCAN", "program": "dft", "energy_above_hull_meV_per_atom": 32, "magnetic_order": "ferrimagnetic"}, "run_times": {"this_property": ["The learned potential PET-OMat, first guess at the structure, which DFT may not use (4 atoms): 7 s on 4 vCPUs (AMD EPYC).", "The learned potential PET-OMat, screening and relaxations of candidate slabs, 3 runs (at most 96 atoms): from 31 s (1 face) to 63 s (7 faces) on 16 vCPUs (AMD EPYC), summing to 2.1 min.", "r²SCAN relaxation in a fixed cell, 5 runs (spin-polarised, cell with vacuum): from 38 s (16 atoms, 81 k-points, 4 steps) to 65 s (12 atoms, 81 k-points, 6 steps) on 16 vCPUs (Intel Xeon), summing to 4.1 min.", "r²SCAN single point, 6 runs (spin-polarised): from 40 s (12 atoms, 169 k-points, cell with vacuum) to 2.5 min (8 atoms, 1,976 k-points) on 16 vCPUs (Intel Xeon), summing to 7.6 min.", "r²SCAN single point, 3 runs (4 atoms, spin-polarised): from 2.1 min (3,211 k-points) to 4.8 min (4,030 k-points) on 4 vCPUs (Intel Xeon), summing to 9.3 min.", "Together these used 4.3 vCPU-hours.", "These runs were for 5 cuts of its faces together."]}}